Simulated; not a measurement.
{"formula": "H", "space_group": "P6_3/mmc", "property": "electric field gradients and quadrupole couplings", "method": {"name": "r²SCAN+rVV10", "program": "dft", "known_error": "In our tests on 74 crystals, 83 quadrupole couplings of various elements lay typically 10% from the measured ones, and within 25% four times in five, though small ones can be far off."}, "notes": ["The gradients are for atoms at rest. Vzz is the tensor's principal value of largest size. A coupling is the size of eQVzz/h, for the isotope's tabulated quadrupole moment Q (Stone, IAEA, INDC(NDS)-0833, 2021).", "Our tests had no ²H.", "The remaining notes are on the crystal's structure and ground state.", "In a crystal of molecules, the gap in r²SCAN+rVV10 was typically 35 to 45% narrower than by G₀W₀ in our tests."], "structure": {"cell": {"a": 3.393, "c": 5.283}, "sites": [["H", "4f", "1/3", "2/3", 0.1797]], "relaxed_in": "r²SCAN+rVV10", "starting_structure": "a calculated one from the Materials Project"}, "values": {"sites": {"H": {"Vzz_1e21_V_per_m2": 3.29, "asymmetry": 0.0, "Vzz_axis": "along c (towards a neighbouring H)", "isotope": "2H", "quadrupole_coupling_size_MHz": 0.227, "highest_NQR_line_MHz": 0.17}}}, "ground_state": {"method": "r²SCAN+rVV10", "program": "dft", "energy_above_hull_meV_per_atom": 0, "magnetic_order": "none"}, "run_times": {"this_property": ["r²SCAN+rVV10 single point with electric field gradients (4 atoms, 847 k-points): 2 s on 4 vCPUs (Intel Xeon)."]}}